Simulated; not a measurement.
{"property": "capture of carriers at a defect's level", "host": "α-quartz SiO₂", "formula": "SiO2", "space_group": "P3_221", "defect": "an interstitial F", "symbol": "F_i", "level": "(0/-1)", "series": ["Capture at the levels of F_i in α-quartz SiO₂", "Capture at the (0/-1) level of F_i in α-quartz SiO₂, alone and with a neighbouring defect", "Capture at the (0/-1) level of interstitials in α-quartz SiO₂", "Capture at the (0/-1) level of interstitial F, in several hosts"], "method": "Every value is calculated by DFT, and not measured, in our plane-wave PAW DFT code. Each is under its method's name: the screened hybrid HSE06; DD-r²SCAN, which is r²SCAN with a share of 1/ε∞ = 0.417 of unscreened exact exchange; the middle-range hybrid HISS; or plain r²SCAN, whose gap is too narrow. The cell has 144 sites, on r²SCAN's lattice, with one mean-value k-point and smooth cutoffs centred on 510 eV (HSE06 and HISS) and 570 eV (DD-r²SCAN and r²SCAN). Each charge's start came from a search of many sites, shapes and spins in r²SCAN and HSE06, on an earlier build. HSE06 relaxed those starts. To find two states that a downhill path joins, one charge's structure is then given the other charge and relaxed. Each method relaxed both states at those spins, and followed each along the line through the minima, with closed shells kept unpolarised. Lower electronic states were searched for at both minima's structures, and not at the other points. The points take a looser SCF tolerance than the default, which moved a test's energy by under 0.2 meV. Where the carrier leaves its orbital on the defect, the difference of the two curves is extended as a straight line. Levels have Kumagai and Oba's correction (Phys. Rev. B 89, 195205), and count from that method's own band edges. The ions beyond the cell are added, as a second vibration that a point charge displaces, to the relaxation energies, Huang–Rhys factors, light, barriers and cross-sections. Cross-sections follow Alkauskas, Yan and Van de Walle (Phys. Rev. B 90, 075202), on each method's anharmonic curves. All take HSE06's electron–phonon coupling with the bands within 26 meV of the edge, uncorrected for the cell's charge, and a point charge's Sommerfeld factor at HSE06's harmonic mean mass. That analysis is by our own code. There is no spin–orbit coupling, dispersion term, vibrational entropy or narrowing of the gap by vibrations.", "lab_check": {"result": "This kind missed most of the marks that were set before it was compared with measurements. Only its levels passed. The figures are HSE06's, mostly for Si, Ge and GaN, and no gate oxide or silicon nitride was checked.", "levels": "Passed in HSE06 and DD-r²SCAN, and missed in the other two. 55 of 57 were found, and missed by 0.13 eV on average (10% of the gap), and by up to 0.67. DD-r²SCAN's missed by 0.13, HISS's by 0.18 and r²SCAN's by 0.28. Differences within a host missed by 0.14 eV, which is 90% of their mean size, though those over 0.2 eV had the right sign in 93% of pairs. The only three in oxides (Ga₂O₃ and ZnO) were all about 0.4 eV too shallow (34 to 71% of their depth). HSE06's gaps of GaN and AlN are 8% too narrow, and the other hybrids' 5 to 16% too wide. Oxides' gaps may be further off.", "relaxation_energies": "Missed. 20 were too large by 0.17 eV on average (53% of the measured mean), as an offset and not a factor, and the other hybrids' were larger still. In GaN about 0.07 eV of that comes from how the measured ones are defined. Changes within a host were good to 28%, and those over 0.1 eV had the right sign in 96% of pairs. Ten phonon energies were 37% too low, largely as they leave out the ions beyond the cell.", "light": "Missed. All 16 energies were too low, by 0.45 eV on average (17%; DD-r²SCAN's missed by 12% and HISS's by 11%) and by up to 1.3 in ZnO, though changes over 0.2 eV within a host all had the right sign. Ten widths in GaN were within 11% on average, but their order was unreliable.", "cross_sections": "Missed badly. 30 of 44 got a value. The 16 that release under three times their relaxation energy were off by a median factor of 10, and by up to 10⁵. The other 14 were off by a median factor of about 6,000, and by up to 10¹⁰ or more, nearly all too low, as were all 7 at attractive centres.", "barriers": "Missed. The cross-sections' own had a value for only 11, which missed by 0.02 eV on average, or as much as their size. Of the 16 classical barriers on the curves, 8 were under 0.1 eV, and the rest were 0.12 to 2.3 eV. So a high barrier or a small cross-section here doesn't show that the real capture is slow."}, "known_error": "A random sample, of 69 levels of 25 defects, was repeated in HSE06 in a cell about twice as large, at one k-point. In gaps over 2 eV the levels moved by 0.3% of the gap on average, the relaxation energies by 1.5% of their mean and the barriers by 5% of theirs. In narrower gaps those were 1.3%, 7% and 27%, the last mostly in a few cases. Cross-sections typically moved under twofold, but at worst by over 10⁵ (in Ge). By the later, fuller set of those repeats, about one in nine distances between the minima, and one in seven Huang–Rhys factors, moved by 10% or more. Searching 26 crossings in all coordinates changed their barriers by about 20% of their mean, and lowered 5 by over 0.1 eV. In a small cell, VASP's HSE06 repeated 172 sums of the two relaxation energies to 0.3% of their mean in the wider gaps, and to 0.5% in the narrower. In one more it ended in another electronic state, and was 55% higher. A barrier that rests on an extended curve is rough. Searching 61 defects again, with three times the random moves, found a lower state at 7 of their 183 stable charges (4%).", "definitions": "Q is the mass-weighted distance along the straight line from the higher charge's minimum (x = 0) to the lower's (x = 1). A charge's relaxation energy is its energy at the other's structure above its own minimum. Its phonon energy is from the cell's curvature along Q about that minimum, and its Huang–Rhys factor counts the phonons in its relaxation. A barrier on the curves is the least classical energy at which the two states meet, with the carrier at its band's edge. Tunnelling or a crossing off the line can make a real activation energy far lower, and a repulsive centre's field adds to it. Marcus's is (released − λ)²/4λ, for the mean relaxation energy λ, where the two are within twofold. A capture is inverted if it releases more than the final charge's relaxation energy. Light's energies are vertical ones, between the level and that band's edge. They're given where they lie in the gap and both charges keep the carrier on the defect, and don't show that it glows. A width is at half height, for a Gaussian. It takes one vibration along the line for all those in the cell, and so is narrower than they would give wherever soft and stiff ones both take part. A cross-section is for direct capture by many phonons alone, into one final structure, and is the coefficient over √(3kT/m), with the density-of-states mass. It leaves out capture through excited or hydrogen-like states, other vibrations, Auger capture and light, so a real one can be far larger. The carrier is taken to be in its band, though many oxides trap holes by themselves. A host's atom between the sites, with an empty site beside it, has sometimes just swung aside by about 1 Å, with its bonds whole. A small v is a vacancy.", "notes_with_values_in_HSE06_unless_they_name_another_method": ["Some of these results are doubtful; see the notes after them."], "band_gap_eV": {"HSE06": 7.82, "DD-r²SCAN": 10.58, "HISS": 8.97, "r²SCAN": 6.61}, "level_above_valence_band_eV": {"HSE06": 2.06, "DD-r²SCAN": 3.9, "HISS": 2.72, "r²SCAN": 1.3}, "distance_between_the_minima_u½Å": {"HSE06": 4.3, "DD-r²SCAN": 5.46, "HISS": 5.31, "r²SCAN": 3.31}, "longest_move_of_an_atom_Å": {"HSE06": 0.48, "DD-r²SCAN": 0.41, "HISS": 0.41, "r²SCAN": 0.39}, "part_of_each_relaxation_energy_from_ions_beyond_the_cell_eV": 0.33, "states": [{"charge": 0, "net_spin_μB": 1, "structure_in_HSE06": "One F lies between the sites, with 1 Si at 1.61 Å.", "relaxation_is_a_rough_one_from_an_extended_curve_in": "r²SCAN", "relaxation_energy_eV": {"HSE06": 1.28, "DD-r²SCAN": 1.94, "HISS": 1.75, "r²SCAN": 0.89}, "phonon_energy_meV": {"HSE06": 25, "DD-r²SCAN": 23, "HISS": 23, "r²SCAN": 24}, "Huang_Rhys_factor": {"HSE06": 41.0, "DD-r²SCAN": 73.0, "HISS": 65.0, "r²SCAN": 26.0}}, {"charge": -1, "net_spin_μB": 0, "structure_in_HSE06": "One F lies between the sites, with 1 Si at 1.70 Å.", "relaxation_energy_eV": {"HSE06": 2.02, "DD-r²SCAN": 2.67, "HISS": 2.59, "r²SCAN": 1.53}, "phonon_energy_meV": {"HSE06": 33, "DD-r²SCAN": 42, "HISS": 40, "r²SCAN": 32}, "Huang_Rhys_factor": {"HSE06": 55.0, "DD-r²SCAN": 59.0, "HISS": 60.0, "r²SCAN": 40.0}}], "electron_capture": {"reaction": "F_i(0) + e⁻ → F_i(-1)", "centre": "neutral", "energy_released_eV": {"HSE06": 5.77, "DD-r²SCAN": 6.68, "HISS": 6.25, "r²SCAN": 5.3}, "barrier_on_the_curves_eV": {"HSE06": "over 2.5", "DD-r²SCAN": "over 2.5", "HISS": "over 2.5"}, "Marcus's_barrier_eV": {"HSE06": "over 2.5", "DD-r²SCAN": 2.07, "HISS": 1.92, "r²SCAN": "over 2.5"}, "emitted_light_eV": {"HSE06": 3.74, "DD-r²SCAN": 4.01, "HISS": 3.66, "r²SCAN": 3.77}, "its_width_at_0_K_eV": {"HSE06": 0.68, "DD-r²SCAN": 0.64, "HISS": 0.65, "r²SCAN": 0.68}, "absorbed_light_that_frees_the_carrier_eV": {"HSE06": 7.05, "DD-r²SCAN": 8.62, "HISS": 8.0}, "direct_multiphonon_cross_section_at_300_K_cm²": {"HSE06": "under 1e-24", "DD-r²SCAN": "under 1e-24", "HISS": "under 1e-24", "r²SCAN": "under 1e-24"}, "in_HSE06": {"coupling_eV_per_u½Å": 0.025, "coupling_taken_at": "F_i(-1)", "Sommerfeld_factor_at_300_K": 1.0}}, "hole_capture": {"reaction": "F_i(-1) + h⁺ → F_i(0)", "centre": "attractive", "energy_released_eV": {"HSE06": 2.06, "DD-r²SCAN": 3.9, "HISS": 2.72, "r²SCAN": 1.3}, "barrier_rests_on_an_extended_curve_in": "DD-r²SCAN, HISS and r²SCAN", "barrier_on_the_curves_eV": {"HISS": "0.2 to 0.5, by where the extension begins", "r²SCAN": 0.06}, "Marcus's_barrier_eV": {"HSE06": 0.02, "DD-r²SCAN": 0.28, "HISS": 0.03, "r²SCAN": 0.0}, "emitted_light_eV": {"HSE06": 0.77, "DD-r²SCAN": 1.96, "HISS": 0.97}, "its_width_at_0_K_eV": {"HSE06": 0.52, "DD-r²SCAN": 0.59}, "absorbed_light_that_frees_the_carrier_eV": {"HSE06": 4.08, "DD-r²SCAN": 6.57, "HISS": 5.31, "r²SCAN": 2.84}, "doubts_on_the_cross_section": "With the coupling at F_i(-1) instead, HSE06 gives 3.4e-16 cm². A value over 1.0e-14 cm² passes what s-wave scattering allows at 300 K, so it only shows that the capture is very fast.", "direct_multiphonon_cross_section_at_300_K_cm²": {"HSE06": 2.2e-14, "DD-r²SCAN": 1.6e-19, "r²SCAN": 3e-13}, "its_range_among_the_hybrids_in_decades": 5.1, "in_HSE06": {"coupling_eV_per_u½Å": 0.017, "coupling_taken_at": "F_i(0)", "Sommerfeld_factor_at_300_K": 63.0, "coefficient_at_300_K_cm³_per_s": 1.3e-07, "cross_section_cm²": {"150 K": 3.8e-14, "450 K": 1.9e-14}, "its_activation_energy_near_300_K_eV": -0.02}}, "agreement_between_methods": {"the_level_lies": {"in the gap's lower half": "HSE06, DD-r²SCAN, HISS and r²SCAN"}, "the_lower_barrier_on_the_curves_is": {"the hole's": "HSE06, DD-r²SCAN and r²SCAN"}, "the_electron's_capture_is": {"inverted": "HSE06, DD-r²SCAN, HISS and r²SCAN"}, "the_hole's_capture_is": {"inverted": "HSE06, DD-r²SCAN, HISS and r²SCAN"}, "range_of_λ_among_the_hybrids_as_percent_of_its_mean": 32}, "atoms_in_HSE06": {"orbital_that_takes_the_carrier": "By Löwdin's projections at x = 0.4 and one k-point, which can make like atoms differ, it has 70% on O4 (mostly p) and 15% on O1 (mostly p), and 1% on the half of the atoms that is furthest from the defect.", "bonds_and_near_distances_that_change_most_Å_from_0_to_-1": ["O4–Si1 2.054 → 1.732", "O4–Si3 1.681 → 1.576", "Si1–F1 1.612 → 1.704", "Si2–O1 1.612 → 1.559", "O2–Si1 1.623 → 1.674", "Si1–O3 1.616 → 1.655"], "columns": "atom | place at x = 0, in Å from the defect's middle | move to x = 1, in Å | moments at x = 0 and 1, in μB | Bader charges likewise", "nearest_atoms": ["F1 | 0.00 0.00 0.00 | 0.27 0.03 -0.18 | 0.00 0.00 | -0.89 -0.89", "Si1 | 0.02 1.42 -0.77 | 0.00 0.17 -0.06 | 0.01 0.00 | 3.36 3.37", "O1 | -1.40 1.92 -0.16 | 0.17 -0.21 0.40 | 0.13 0.00 | -1.58 -1.68", "O2 | 0.12 0.87 -2.29 | -0.02 0.01 -0.05 | 0.00 0.00 | -1.67 -1.66", "O3 | 1.37 2.05 -0.15 | 0.08 0.09 -0.06 | 0.00 0.00 | -1.67 -1.67", "Si2 | -2.68 1.80 0.82 | 0.04 -0.05 0.07 | 0.01 0.00 | 3.35 3.35", "O4 | -0.37 3.26 -1.58 | -0.03 -0.15 0.03 | 0.76 0.00 | -0.96 -1.66", "O5 | -3.86 2.32 -0.11 | 0.17 -0.09 -0.11 | 0.00 0.00 | -1.67 -1.68", "Si3 | -1.48 3.85 -2.71 | 0.11 -0.10 0.09 | 0.03 0.00 | 3.33 3.34"]}, "curves_in_HSE06": {"columns": "x | Q in u½Å | the cell's energy in eV above its own minimum, of F_i(0) | of F_i(-1). Brackets mark a point that the curve leaves out, as one charge's electrons are changing their state there or before it, and a dash one that wasn't obtained.", "points": ["-1.22 | -5.23 | 2.601 | 7.467", "-0.91 | -3.93 | 1.412 | 5.617", "-0.63 | -2.69 | 0.624 | 4.104", "-0.34 | -1.45 | 0.169 | 2.856", "0.00 | 0.00 | 0.000 | 1.691", "0.20 | 0.86 | 0.051 | 1.136", "0.40 | 1.72 | 0.192 | 0.678", "0.60 | 2.58 | 0.404 | 0.323", "0.80 | 3.44 | 0.664 | 0.087", "1.00 | 4.30 | 0.951 | 0.000", "1.26 | 5.41 | 1.378 | 0.173", "1.47 | 6.34 | (1.887) | 0.629", "1.69 | 7.25 | – | 1.430", "1.89 | 8.14 | – | 2.635"]}, "host_crystal": {"primitive_cell_Å": ["4.9192 0.0000 0.0000", "-2.4596 4.2602 0.0000", "0.0000 0.0000 5.4160"], "supercell_matrix": [[-2, 1, 0], [-2, -3, 0], [2, 1, 2]], "nearest_image_Å": 13, "means_over_directions_in_r²SCAN": {"optical_permittivity": 2.4, "static_permittivity": 4.5, "mean_longitudinal_optical_phonon_meV": 124}, "masses_of_one_band_and_valley_in_HSE06": {"electron": {"density_of_states": 0.49, "harmonic_mean": 0.49}, "hole": {"density_of_states": 4.2, "harmonic_mean": 3.0}}}, "notes_on_the_results": {"notes_with_values_in_HSE06_unless_they_name_another_method": ["In HISS the range of the hole's barrier includes an extension from a point at which two orbitals seem to mix, which tends to be too high.", "In HISS the carrier changes its orbital on the defect between the minima. The curves keep to one orbital, so barriers beyond that change are less sure.", "A level that involves a strongly relaxed state can depend on the cell. "]}, "run_times": ["HSE06 relaxation and search for lower electronic states in our DFT code, 3 runs (145 atoms): 16 to 21 s each on one H100.", "HSE06 in our DFT code: both charges' relaxations, the points of both curves, and the searches for lower electronic states (145 atoms): 123 s on one H100.", "HSE06 relaxation of the perfect supercell, and band edges in the primitive cell, in our DFT code (144 atoms): 15 s on one H200.", "HSE06 electron–phonon couplings with the band edges in our DFT code (145 atoms): 114 s on one H100.", "DD-r²SCAN in our DFT code: both charges' relaxations, the points of both curves, and the searches for lower electronic states (145 atoms): 221 s on one H100.", "DD-r²SCAN relaxation of the perfect supercell, and band edges in the primitive cell, in our DFT code (144 atoms): 16 s on one H200.", "HISS in our DFT code: both charges' relaxations, the points of both curves, and the searches for lower electronic states (145 atoms): 173 s on one H100.", "HISS relaxation of the perfect supercell, and band edges in the primitive cell, in our DFT code (144 atoms): 24 s on one H200.", "r²SCAN in our DFT code: both charges' relaxations, the points of both curves, and the searches for lower electronic states (145 atoms): 620 s on 32 vCPUs (AMD EPYC 9755).", "r²SCAN relaxation of the perfect supercell, and band edges in the primitive cell, in our DFT code (144 atoms): 10 s on 32 vCPUs (AMD EPYC)."]}